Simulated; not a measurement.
{"formula": "Ca3NiZn3", "space_group": "C2/m", "property": "plasma frequency and Fermi velocity", "method": {"name": "r²SCAN", "program": "The DFT code and BoltzTraP2 26.3.1", "known_error": "In our tests on 28 metals, its plasma frequencies missed the measured ones by 13% in the median and were mostly too high, most of all in the magnets Fe and FeSn, at 1.7 and 2.6 times the measured."}, "notes": ["BoltzTraP2 interpolated the bands from 3946 irreducible k-points. The sums over the Fermi surface are at 300 K, without spin–orbit coupling. The plasma frequency is Drude's, unscreened. All electrons are taken to have one mean free path λ, which isn't calculated. Correlations that make electrons heavier are left out."], "values": {"plasma_frequency_eV": 3.42, "rms_fermi_velocity_1e5_m_per_s": 4.15, "resistivity_times_mean_free_path_1e-16_ohm_m2": 19.6, "lowest_plasma_frequency_eV": 2.59, "highest_plasma_frequency_eV": 4.01, "resistivity_times_mean_free_path_along_best_axis_1e-16_ohm_m2": 15.4, "resistivity_times_mean_free_path_along_worst_axis_1e-16_ohm_m2": 30.0}, "structure": {"cell": {"a": 10.875, "b": 4.126, "c": 14.952, "beta": 107.12}, "sites": [["Ca", "4i", 0.0191, 0, 0.3882], ["Ca", "4i", 0.111, 0, 0.9202], ["Ca", "4i", 0.2502, 0, 0.2416], ["Ni", "4i", 0.2752, 0, 0.6157], ["Zn", "4i", 0.3164, 0, 0.462], ["Zn", "4i", 0.4043, 0, 0.9214], ["Zn", "4i", 0.4503, 0, 0.7616]], "relaxed_in": "r²SCAN", "starting_structure": "a calculated one from the Alexandria database"}, "ground_state": {"method": "r²SCAN", "program": "dft", "energy_above_hull_meV_per_atom": 11, "magnetic_order": "none"}, "notes_on_the_results": {"notes": ["The plasma frequency is 4.01 eV along b, 3.50 at 4° from the normal to the ab plane and 2.59 at 4° from a, with a root mean square of 3.42. On their own k-mesh, these sums have 0.59 states per eV and atom at the Fermi level.", "The resistivity times λ is 15.4 × 10⁻¹⁶ Ω m² along b, 18.4 at 3° from the normal to the ab plane and 30.0 at 3° from a, with a harmonic mean of 19.6."]}, "run_times": {"this_property": ["r²SCAN single point with band energies, 11 runs (14 atoms, 144 k-points): from 15 s (bands at 82 k-points) to 80 s (bands at 1,315 k-points) on 16 vCPUs (AMD EPYC), summing to 8.8 min.", "BoltzTraP2, band interpolation and Boltzmann transport, 4 runs (14 atoms, 9 bands): from 3 s (82 irreducible k-points) to 12 s (1,573 irreducible k-points) on 4 vCPUs, summing to 22 s.", "BoltzTraP2, band interpolation and Boltzmann transport (14 atoms, 9 bands, 3,946 irreducible k-points): 40 s on 32 vCPUs (AMD EPYC).", "Together these used 2.7 vCPU-hours."]}}